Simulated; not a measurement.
{"formula": "C4H6O2S4", "space_group": "P-1", "property": "band gap", "method": {"name": "HSE06, without phonons or spin–orbit coupling, but for the values that name the coupling", "program": "dft", "known_error": "In our tests on crystals of molecules or rare-gas atoms, HSE06's gap was 2 to 4.6 eV narrower than our G₀W₀'s and 3.8 narrower than one measured band gap, though 0.3 above one edge of absorption."}, "notes": ["HSE06's band edges were sought on its k-mesh, at points where the ground state's bands lie at or near their edges, and where its own levels pointed to a narrower gap. So a place that symmetry doesn't fix is usually taken from those bands, and is only rough.", "Coordinates of k are in the reciprocal axes of the conventional cell."], "structure": {"cell": {"a": 5.252, "b": 8.639, "c": 9.753, "alpha": 110.97, "beta": 92.48, "gamma": 100.9}, "sites": [["C", "2i", 0.0253, 0.1742, 0.2562], ["C", "2i", 0.2258, 0.5911, 0.7654], ["C", "2i", 0.3559, 0.7237, 0.4321], ["C", "2i", 0.4402, 0.2621, 0.8114], ["H", "2i", 0.0645, 0.5346, 0.8112], ["H", "2i", 0.1956, 0.5389, 0.6449], ["H", "2i", 0.1826, 0.7578, 0.3961], ["H", "2i", 0.338, 0.5867, 0.3858], ["H", "2i", 0.4089, 0.5705, 0.8047], ["H", "2i", 0.3872, 0.7701, 0.5524], ["O", "2i", 0.186, 0.2952, 0.3397], ["O", "2i", 0.3607, 0.6362, 0.1238], ["S", "2i", 0.0958, 0.9684, 0.2219], ["S", "2i", 0.2042, 0.2043, 0.9235], ["S", "2i", 0.2648, 0.8188, 0.8344], ["S", "2i", 0.357, 0.1697, 0.6191]], "relaxed_in": "r²SCAN+rVV10", "starting_structure": "a measured one from the Crystallography Open Database"}, "values": {"band_gap_eV": 4.6, "gap_type": "indirect", "valence_top_at": "near k = (0.43, 0.15, 0.06)", "conduction_bottom_at": "zone-boundary point k = (0.5, 0, −0.5)", "least_direct_gap_eV": 4.66, "least_direct_gap_at": "near k = (0.46, 0.13, 0.14)", "band_gap_with_spin_orbit_eV": 4.6}, "ground_state": {"method": "r²SCAN+rVV10", "program": "dft", "energy_above_hull_meV_per_atom": 158, "band_gap_eV": 3.66, "magnetic_order": "none"}, "notes_on_the_results": {"notes": ["Spin–orbit coupling doesn't change the gap in r²SCAN on this structure, and so is taken not to change HSE06's."]}, "run_times": {"this_property": ["HSE06 single point with band energies (32 atoms, 12 k-points, bands at 6 k-points): 10 s on 16 vCPUs (AMD EPYC).", "r²SCAN single point, 2 runs (32 atoms): 5 s (30 k-points) and 11 s (96 k-points) on 16 vCPUs (AMD EPYC).", "r²SCAN single point with band energies, 3 runs (32 atoms, 30 k-points): from 5 s (bands at 15 k-points) to 8 s (bands at 37 k-points) on 16 vCPUs (AMD EPYC), summing to 19 s.", "r²SCAN+SOC single point with band energies (32 atoms, 30 k-points, with a search for the band edges over many further k-points): 13 s on 16 vCPUs (AMD EPYC).", "Together these used 15 vCPU-minutes.", "Of these, the runs added for a study of the band edges with spin–orbit coupling (methods run: r²SCAN, r²SCAN+SOC) used 13 vCPU-minutes.", "A calculation may also rest on runs that weren't added for it."]}}